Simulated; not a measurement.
{"property": "XPS core-level shifts at a defect", "host": "monoclinic HfO₂", "formula": "HfO2", "space_group": "P2_1/c", "defect": "Mg on a site of Hf next to an interstitial H", "symbol": "Mg_Hf–H_i(-1)", "charge": -1, "series": ["Core-level shifts of Mg in monoclinic HfO₂", "Core-level shifts of the host's atoms around a guest on a site of Hf next to an interstitial H in monoclinic HfO₂"], "method": "Every value is calculated by DFT, and not measured, in the plane-wave PAW program VASP 6.6.1. The cell has 144 sites, on a lattice from r²SCAN in our DFT code, with one mean-value k-point, a cutoff of 410 eV and the PAW files H, Hf_sv_GW, Mg_GW and O. The start is the lowest state of this charge in an earlier search of many sites, shapes and spins, in r²SCAN and HSE06. Its relaxation is in the meta-GGA r²SCAN, as a closed shell. That state's bonds, charges and core levels are used to choose at most three atoms, within 5.5 Å of the defect. On that structure, r²SCAN, the screened hybrid HSE06 and the GGA PBEsol give each one's binding energy as the difference of two total energies (ΔSCF), without and with a whole core hole. Its electron leaves the cell, the valence electrons relax, and the atoms and the other core electrons are held. The hole has no spin, and there is no spin–orbit coupling. Such an energy holds a constant of the PAW file, so only its shift is given, from a reference in the same supercell. Our own code aligns each cell with the perfect one by its far atoms' core levels, and takes out the potential of a charged defect's images, as Kumagai and Oba's point charges (Phys. Rev. B 89, 195205) in the crystal's calculated static permittivity. Bader charges are from critic2, with the smooth valence density summed in the whole density's basins, so they can differ from all-electron ones. The warm-ups start from neutral atoms' density, which in a charged cell draws a harmless warning from VASP's mixer (BRMIX).", "definitions": "A positive shift is to a higher binding energy. It's that between two peaks of one sample, with one Fermi level, in the limit of few defects. A defect that moves the Fermi level also moves all the peaks together, which isn't counted. A charged defect's own potential is counted, with no screening by free carriers or by a nearby defect of the other sign. The initial-state part is from the Kohn–Sham core level in the ground state, and the screening part is the rest, which is negative where the electrons screen the hole better than at the reference. The final state is the one that an SCF with a closed shell reached, and there are no satellites, widths or intensities. Few atoms lie beside a dilute defect, so a shift doesn't show that its peak could be seen. A small v is a vacancy.", "lab_check": "This method missed its lab check, whose mark was a mean miss of 25%. On 36 shifts of a host's atom with one or two known bonds changed, r²SCAN's mean miss was 0.63 eV, or 56% of the measured shifts' mean size (59% in HSE06 and 52% in PBEsol). Of the 34 that were measured at 0.3 eV or more, it gave 33 the right sign and 1 almost no shift, but it gave the smaller shift of Si–H in silicon the wrong sign. All are lines of O, C, Si, Ge or As, so no metal's line was checked, and none was measured at a lone defect in a bulk crystal. They are of the same bond at a surface, at an interface or in a film, where its strain, screening and charge differ. Our shift was too large in 13 of the 14 where our defect was charged (mostly O–H), and too small in 15 of the 22 where it was neutral. On 6 shifts between two forms of a guest, mostly in heavily doped or implanted samples, r²SCAN's mean miss was 2.55 eV (89%), with every sign right. Most of that miss is from two shifts in SiO₂ between forms of opposite charge, which it made about 2.5 times too large.", "known_error": "In our tests in r²SCAN, a cell about twice as large moved 35 shifts at 16 charged defects by a mean 0.02 eV (1.5% of their mean size) and at most 0.08, and 12 shifts at 6 neutral ones by a mean 0.04 eV (6%) and at most 0.15, at a deep defect in silicon. A cutoff of 600 eV with harder PAW files for the light elements moved 20 shifts by a mean 0.01 eV (0.7%). Like atoms' core levels in the perfect cells differ by up to 0.04 eV, and mostly by under 0.01, so a shift of under 0.1 eV means little. Searching 61 defects again, with three times the random moves, found a lower state at 7 of their 183 stable charges (4%).", "notes": ["H has no core level.", "In our test on one pair of gas molecules, the frozen core of this PAW file for Mg made the Mg 2p shift 13% larger than all-electron ΔSCF's in PySCF."], "lines": [{"line": "Mg 2p", "atom": "Mg1", "which": "the defect's own Mg", "neighbours_in_r²SCAN": "7 O at 2.07 to 2.50 Å and 1 H at 2.09 Å", "Bader_charge_in_r²SCAN_e": 1.71, "against": "the line of Mg_Hf(-2) in the same crystal", "shift_eV": {"r²SCAN": 0.4, "HSE06": 0.41, "PBEsol": 0.37}, "agreement_between_methods": "The three methods agree on the sign. They span 0.04 eV, or 10% of their mean size.", "parts_in_r²SCAN_eV": {"initial_state": 0.43, "screening": -0.03}, "alignment_and_images_included_in_r²SCAN_eV": 0.2, "reference_sites_in_r²SCAN": [{"neighbours": "7 O at 2.01 to 2.49 Å", "Bader_charge_e": 1.71}]}, {"line": "O 1s", "atom": "O3", "which": "an O that is bonded to H, and is on or near a site of its own, 1.0 Å from the nearest part of the defect", "neighbours_in_r²SCAN": "1 H at 0.99 Å, 2 Hf at 2.13 to 2.23 Å and 1 Mg at 2.25 Å", "Bader_charge_in_r²SCAN_e": -1.38, "against": "the line of O on the same kind of site in the perfect crystal", "shift_eV": {"r²SCAN": 1.3, "HSE06": 1.3, "PBEsol": 1.16}, "shift_from_the_mean_line_of_all_its_sites_eV": {"r²SCAN": 1.05, "HSE06": 1.04, "PBEsol": 0.93}, "agreement_between_methods": "The three methods agree on the sign. They span 0.14 eV, or 11% of their mean size.", "parts_in_r²SCAN_eV": {"initial_state": 0.63, "screening": 0.67}, "alignment_and_images_included_in_r²SCAN_eV": -0.26, "reference_sites_in_r²SCAN": [{"share": 0.5, "neighbours": "4 Hf at 2.14 to 2.25 Å", "Bader_charge_e": -1.35, "shift_from_the_mean_eV": 0.24}, {"is_this_atom's": true, "share": 0.5, "neighbours": "3 Hf at 2.04 to 2.14 Å", "Bader_charge_e": -1.29, "shift_from_the_mean_eV": -0.24}]}, {"line": "O 1s", "atom": "O7", "which": "of the O at and around the defect, the one with the largest initial-state shift, which is on or near a site of its own, 2.1 Å from the nearest part of the defect", "neighbours_in_r²SCAN": "3 Hf at 2.09 to 2.22 Å and 1 Mg at 2.14 Å", "Bader_charge_in_r²SCAN_e": -1.39, "against": "the line of O on the same kind of site in the perfect crystal", "shift_eV": {"r²SCAN": -0.63, "HSE06": -0.67, "PBEsol": -0.61}, "shift_from_the_mean_line_of_all_its_sites_eV": {"r²SCAN": -0.39, "HSE06": -0.41, "PBEsol": -0.38}, "agreement_between_methods": "The three methods agree on the sign. They span 0.06 eV, or 9% of their mean size.", "parts_in_r²SCAN_eV": {"initial_state": -0.7, "screening": 0.07}, "alignment_and_images_included_in_r²SCAN_eV": -0.26, "reference_sites_in_r²SCAN": [{"is_this_atom's": true, "share": 0.5, "neighbours": "4 Hf at 2.14 to 2.25 Å", "Bader_charge_e": -1.35, "shift_from_the_mean_eV": 0.24}, {"share": 0.5, "neighbours": "3 Hf at 2.04 to 2.14 Å", "Bader_charge_e": -1.29, "shift_from_the_mean_eV": -0.24}]}], "structure_in_r²SCAN": {"shape": "One Mg lies on a 7-fold site of Hf, with 7 O at 2.07 to 2.50 Å and 1 H at 2.09 Å. One H lies between the sites, with 1 O at 0.99 Å. Those two atoms are 2.09 Å apart.", "largest_force_eV_per_Å": 0.03, "triplet_above_the_closed_shell_at_this_structure_and_k_point_eV": 4.71, "nearest_and_most_shifted_atoms": {"columns": "atom, x, y and z (Å from the defect's middle), Bader charge (e), and initial-state shift (eV; Hf 4f, Mg 2p and O 1s) from its own site in the perfect crystal, or for one of the defect's own atoms from its reference", "rows": ["Mg1 0.904 -0.322 -0.412 +1.71 +0.43", "H2 -0.904 0.322 0.412 +0.65 –", "O3 -0.472 1.215 0.479 -1.38 +0.63", "O4 -0.988 -1.163 -0.454 -1.34 -0.54", "O5 1.931 -1.777 -1.468 -1.37 -0.48", "O6 0.060 0.475 -2.192 -1.31 -0.68", "O7 2.422 0.943 -1.248 -1.39 -0.70", "O8 1.485 -1.651 1.187 -1.37 -0.66", "O9 1.965 0.944 1.469 -1.35 -0.64", "Hf10 -2.165 2.477 0.191 +2.63 -0.09", "O11 -3.181 0.876 1.406 -1.36 -0.11", "O12 -2.765 0.977 -1.206 -1.36 -0.12", "O13 -0.830 0.493 3.099 -1.30 -0.14", "Hf14 0.390 1.965 2.389 +2.65 -0.10", "O15 -1.367 -2.107 2.109 -1.29 -0.17", "Hf16 -1.622 -0.586 -2.385 +2.64 -0.32", "Hf17 1.227 1.951 -2.826 +2.64 -0.37"]}, "references": {"Mg_Hf(-2)": "One Mg lies on a 7-fold site of Hf, with 7 O at 2.01 to 2.49 Å."}, "primitive_cell_Å": ["5.1136 0.0000 -0.0068", "0.0000 5.1816 0.0000", "-0.8647 0.0000 5.2237"], "supercell_matrix": [[-1, 2, -1], [1, 2, 1], [2, -1, -1]], "nearest_image_Å": 12.4}, "run_times": ["r²SCAN relaxation in VASP, with core levels and a triplet's single point, 2 runs (144 to 145 atoms): 708 to 1,070 s each on 16 vCPUs (AMD EPYC).", "r²SCAN relaxation of the perfect cell in VASP, with core levels and Bader charges (144 atoms): 341 s on 16 vCPUs (AMD EPYC).", "r²SCAN single point in VASP, and its Bader charges in critic2, 3 runs (144 to 145 atoms): 274 to 359 s each on 16 vCPUs (AMD EPYC, Intel Xeon).", "r²SCAN single points without a core hole and with each, in VASP, from a semilocal warm-up, 3 runs (144 to 145 atoms): 500 to 891 s each on 16 vCPUs (AMD EPYC, Intel Xeon).", "HSE06 single point without a core hole, in VASP, from a semilocal warm-up, 3 runs (144 to 145 atoms): 1,034 to 2,160 s each on 16 vCPUs (AMD EPYC, Intel Xeon).", "HSE06 single point with a core hole, in VASP, from a semilocal warm-up, 6 runs (144 to 145 atoms): 1,228 to 1,682 s each on 16 vCPUs (AMD EPYC, Intel Xeon).", "PBEsol single points without a core hole and with each, in VASP, from a semilocal warm-up, 3 runs (144 to 145 atoms): 219 to 627 s each on 16 vCPUs (AMD EPYC, Intel Xeon).", "PBEsol single point without a core hole, in VASP, from a semilocal warm-up (144 atoms): 222 s on 16 vCPUs (AMD EPYC)."]}